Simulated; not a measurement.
{"subject": "A step of wet etching: the Si–Cl bond of Si(SiH₃)₃–Cl, attacked in water by HF, with 6 further water molecules", "context": "The cluster is a free molecule that stands for one site of silicon after a halogen's etch, with no lattice to hold it. The etchant is met in dilute HF. Clusters and etchants are crossed systematically, so this needn't be a workable etch, and one step's rate isn't a film's etch rate.", "cluster_smiles": "[SiH3][Si:1]([SiH3])([SiH3])[Cl:2]", "etchant_smiles": "[FH:3]", "numbered_atoms": "1 is the centre, 2 leaves it, and 3 or an atom like it attacks. Protons on N, O, S and halogens are free to move, so the names are of the starting forms.", "total_charge": 0, "method": {"search": "A learned potential (OrbMol-v2), with a correction for the solvent that we fitted to DFT, searched at random for the complexes, intermediates and saddles, with protons passing directly or by way of the other molecules. It kept only paths on which the named etchant breaks the named bond, though a water may bind the centre too, and which leave the cluster's other bonds whole. So an attack by another of the molecules, on another bond or on a capping group may be faster. Most of that search ran on a quicker network that we taught to copy the potential, which then refined the lowest. All structures are closed shells, so no path by way of radicals, or of the solid's own electrons and holes, was searched.", "structures_and_vibrations": "B3LYP-D4 in PySCF, in a C-PCM continuum of water with SMD's radii (but at least 2 Å for metals), then converged the lowest candidates, followed each saddle downhill to both its ends by relaxations in short steps, and gave the vibrations, by differences of its forces. Its basis is def2-SVP on H to F, and def2-TZVP on heavier atoms without the main groups' f functions, with diffuse functions on N, chalcogens and halogens. Every structure, vibration and energy here is from DFT or beyond. ", "energies": "Final energies are single points by PySCF, in the def2-TZVPD basis with density fitting, in SMD's continuum of water at 25 °C, with SMD18's radii for Br and I and at least 2 Å for each metal. Elements past Kr have def2's scalar-relativistic core potentials, and there is no other relativity, no spin–orbit coupling and no counterpoise correction. The second continuum is C-PCM, with 1.2 times the van der Waals radii (1.32 Å for H, and at least 2.4 Å for metals) and no surface tensions. The values in a vacuum are on the same structures. There most ions with two or more negative charges don't bind their last electrons, which only the basis holds in. CCSD(T) is a composite estimate of its basis limit in a vacuum, with ωB97M-V's solvation energy added: Hartree–Fock in quadruple zeta, MP2's correlation extrapolated from triple and quadruple zeta (both by PySCF), and Psi4's DLPNO-CCSD(T) less its local MP2 in triple zeta, with its normal cut-offs, but for a tight one on pairs and looser ones on triples. The bases are jun-cc-pV(n+d)Z for H, B to F and Al to Cl, cc-pwCVnZ for the d block, and aug-cc-pwCVnZ less its highest diffuse shell for the heavier p block, with core potentials from Cu on. The d block's outer cores and the heavier p block's d shells are correlated, and other cores are frozen. On 14 small reactions of ours, the local approximation was 0.014 eV (0.6% of their mean size) from canonical CCSD(T) on average, and at most 0.04 eV (3%), and bound every complex a little too weakly.", "charges_and_bond_orders": "Charges, Wiberg's bond orders (both in intrinsic atomic orbitals) and frontier levels are ωB97M-V's in SMD. Atoms are numbered by their lines in that point's own structure, and angles are in degrees.", "free_energies": "A free energy adds to each method's energy the zero-point and thermal terms of a rigid rotor and harmonic oscillator, with Grimme's free-rotor entropy for soft modes, at 1 mol/L. Each state is the lowest arrangement that was found for it, with no symmetry number or entropy of conformers, so values are for one bond. Changes of conformer and of hydrogen bonds, the moves of protons away from an intermediate's centre or within the reactants' and products' complexes, and a metal's uptake of water are all taken to be fast.", "barriers_and_rates": "The barrier is the largest rise in free energy along the path, from the separate reactants, their complex, or any intermediate that is reached before that rise's top. B3LYP-D4, with estimated thermal terms, judges which minima off the path are so reached. But where such a minimum seemed deep enough to raise the barrier, and its way in lay within about 30 kJ/mol of that top, ωB97M-V at 25 °C settles it for all methods. Every method's barrier is along the path that is lowest by ωB97M-V, which needn't be its own lowest. Rates are Eyring's, with no tunnelling or recrossing. The continuum is that of pure water at 25 °C at every temperature, which is a rough stand-in for a hot or concentrated bath, and its own entropy is counted in the energy. Bringing molecules together costs a gas's entropy here, so a barrier from the separate reactants probably grows too fast with temperature, by roughly 15 kJ/mol in 100 K, and these rates give no reliable activation energy."}, "known_errors": "These calculations missed their check against measurements, in every method. On 31 measured rates of molecules in water, ωB97M-V's barriers are 13 kJ/mol (17%) off on average, which is over a hundredfold in rate. It orders 49 of 53 clearly different pairs of molecules' rates rightly, but its differences are about as far off as the measured ones are large. Against 19 etch rates of Si, Ge and their compounds, each taken as one site's barrier, it's 27 kJ/mol (30%) off, and orders only 16 of 21 clear pairs rightly, so it doesn't predict selectivities. Its 22 activation energies are 30 kJ/mol (51%) too low on average. No molecule tested an oxidation, fluoride's attack on Si, or any bond of Si or Ge but Si–O, and nothing tested HfO₂, ZrO₂, a low-k film or any III–V compound but AlN. In our own tests, three new searches in place of the one, with an earlier and less thorough way of following them up, moved 102 barriers by 4 kJ/mol (6%) on average, 13 of them by over 10, and by at most 26. Converging and vibrating the structures again in a triple-zeta basis on every atom moved 21 smaller cases' barriers by 1.2 kJ/mol (1.4%) on average, and by at most 4. The forces leave out the grid's response. Adding it, on a finer grid, moved 34 structures' free energies by 0.3 kJ/mol on average (0.4% of a typical barrier), and by at most 3.", "separate_reactants": {"about": "The zero of every level is the cluster alone at 1 mol/L, and the etchant together with its waters at 1 mol/L, each in the continuum.", "cluster": {"centre": "Si2", "centre's_charge": 0.22, "centre's_neighbours": [{"atoms": "Si2–Cl5", "group": "Cl, which leaves", "length_ang": 2.128, "bond_order": 0.82, "charge": -0.38, "hydrogen_bonds_accepted": 0}, {"atoms": "Si2–Si1", "group": "SiH₃", "length_ang": 2.348, "bond_order": 0.97, "charge": 0.42, "angle_from_the_leaving_atom": 107}, {"atoms": "Si2–Si3", "group": "SiH₃", "length_ang": 2.348, "bond_order": 0.97, "charge": 0.41, "angle_from_the_leaving_atom": 106}, {"atoms": "Si2–Si4", "group": "SiH₃", "length_ang": 2.348, "bond_order": 0.97, "charge": 0.42, "angle_from_the_leaving_atom": 107}], "highest_filled_eV": -9.617, "lowest_empty_eV": 0.582}, "etchant_with_its_waters": {"molecules": "HF + 6 H₂O", "highest_filled_eV": -11.589}}, "mechanism": "associative: the centre takes a new group, and the bond breaks afterwards", "lowest_path_found": [{"point": "the reactants' complex", "molecules": "Si₄H₉Cl + HF + 6 H₂O", "free_energy_at_25_C_kJ_per_mol": {"ωB97M-V": 30.3, "PBE0-D3(BJ)": 38.5, "r²SCAN-D4": 35.3, "LC-ωPBE-D3(BJ)": 36.5, "ωB97M-V in C-PCM": 34.0}, "energy_without_thermal_terms_by_ωB97M-V_kJ_per_mol": -33.4, "centre": "Si2", "centre's_charge": 0.24, "centre's_neighbours": [{"atoms": "Si2–Cl5", "group": "Cl, which leaves", "length_ang": 2.175, "bond_order": 0.74, "charge": -0.43, "hydrogen_bonds_accepted": 0}, {"atoms": "Si2–Si1", "group": "SiH₃", "length_ang": 2.347, "bond_order": 0.97, "charge": 0.42, "angle_from_the_leaving_atom": 104}, {"atoms": "Si2–Si3", "group": "SiH₃", "length_ang": 2.346, "bond_order": 0.97, "charge": 0.42, "angle_from_the_leaving_atom": 104}, {"atoms": "Si2–Si4", "group": "SiH₃", "length_ang": 2.345, "bond_order": 0.98, "charge": 0.42, "angle_from_the_leaving_atom": 100}]}, {"point": "held point 1", "what": "No lower saddle was found for this part, in which Si2–F6 forms. In its place this is the structure relaxed with Si2–F6 held apart, from which DFT falls to the bonded side when it's let go.", "force_left_on_that_bond_eV_per_ang": 0.13, "free_energy_at_25_C_kJ_per_mol": {"ωB97M-V": 30.8, "PBE0-D3(BJ)": 33.0, "r²SCAN-D4": 29.5, "LC-ωPBE-D3(BJ)": 32.0, "ωB97M-V in C-PCM": 37.6}, "energy_without_thermal_terms_by_ωB97M-V_kJ_per_mol": -22.8, "centre": "Si2", "centre's_charge": 0.23, "centre's_neighbours": [{"atoms": "Si2–Cl5", "group": "Cl, which leaves", "length_ang": 2.137, "bond_order": 0.81, "charge": -0.39, "hydrogen_bonds_accepted": 0}, {"atoms": "Si2–Si1", "group": "SiH₃", "length_ang": 2.346, "bond_order": 0.97, "charge": 0.41, "angle_from_the_leaving_atom": 105}, {"atoms": "Si2–Si3", "group": "SiH₃", "length_ang": 2.353, "bond_order": 0.97, "charge": 0.43, "angle_from_the_leaving_atom": 106}, {"atoms": "Si2–Si4", "group": "SiH₃", "length_ang": 2.351, "bond_order": 0.97, "charge": 0.41, "angle_from_the_leaving_atom": 106}, {"atoms": "Si2–F6", "group": "F", "length_ang": 3.276, "bond_order": 0, "charge": -0.62, "hydrogen_bonds_accepted": 2, "angle_from_the_leaving_atom": 163}]}, {"point": "intermediate 1", "what": "an adduct", "molecules": "Si₄H₉ClF⁻ + H₃O⁺ + 5 H₂O", "free_energy_at_25_C_kJ_per_mol": {"ωB97M-V": 1.9, "PBE0-D3(BJ)": 11.2, "r²SCAN-D4": 8.0, "LC-ωPBE-D3(BJ)": 11.9, "ωB97M-V in C-PCM": 10.3}, "energy_without_thermal_terms_by_ωB97M-V_kJ_per_mol": -65.0, "centre": "Si2", "centre's_charge": 0.43, "centre's_neighbours": [{"atoms": "Si2–Cl5", "group": "Cl, which leaves", "length_ang": 2.619, "bond_order": 0.31, "charge": -0.67, "hydrogen_bonds_accepted": 0}, {"atoms": "Si2–Si1", "group": "SiH₃", "length_ang": 2.339, "bond_order": 0.97, "charge": 0.41, "angle_from_the_leaving_atom": 82}, {"atoms": "Si2–Si3", "group": "SiH₃", "length_ang": 2.339, "bond_order": 0.97, "charge": 0.4, "angle_from_the_leaving_atom": 82}, {"atoms": "Si2–Si4", "group": "SiH₃", "length_ang": 2.338, "bond_order": 0.97, "charge": 0.41, "angle_from_the_leaving_atom": 82}, {"atoms": "Si2–F6", "group": "F", "length_ang": 1.773, "bond_order": 0.41, "charge": -0.6, "hydrogen_bonds_accepted": 2, "angle_from_the_leaving_atom": 180}]}, {"point": "held point 2", "what": "No clearly lower saddle was found for this part, in which Si2–Cl5 breaks. So B3LYP-D4 held that bond at a series of lengths, and relaxed each structure from its neighbour, starting from an arrangement that the learned potential had searched for. All of that scan lies under a minimum with the bond whole, in another arrangement, so this is that minimum, with the bond held. Any barrier between the two arrangements isn't counted.", "scan's_lengths_ang": [2.63, 2.68, 2.84], "scan's_B3LYP-D4_energies_above_a_minimum_with_the_bond_whole_kJ_per_mol": [-5.3, -7.4, -11.5], "free_energy_at_25_C_kJ_per_mol": {"ωB97M-V": 2.2, "PBE0-D3(BJ)": 11.5, "r²SCAN-D4": 8.3, "LC-ωPBE-D3(BJ)": 12.2, "ωB97M-V in C-PCM": 10.6}, "energy_without_thermal_terms_by_ωB97M-V_kJ_per_mol": -65.0, "centre": "Si2", "centre's_charge": 0.43, "centre's_neighbours": [{"atoms": "Si2–Cl5", "group": "Cl, which leaves", "length_ang": 2.619, "bond_order": 0.31, "charge": -0.67, "hydrogen_bonds_accepted": 0}, {"atoms": "Si2–Si1", "group": "SiH₃", "length_ang": 2.339, "bond_order": 0.97, "charge": 0.41, "angle_from_the_leaving_atom": 82}, {"atoms": "Si2–Si3", "group": "SiH₃", "length_ang": 2.339, "bond_order": 0.97, "charge": 0.4, "angle_from_the_leaving_atom": 82}, {"atoms": "Si2–Si4", "group": "SiH₃", "length_ang": 2.338, "bond_order": 0.97, "charge": 0.41, "angle_from_the_leaving_atom": 82}, {"atoms": "Si2–F6", "group": "F", "length_ang": 1.773, "bond_order": 0.41, "charge": -0.6, "hydrogen_bonds_accepted": 2, "angle_from_the_leaving_atom": 180}]}, {"point": "the products' complex", "molecules": "Si₄H₉F + Cl⁻ + H₃O⁺ + 5 H₂O", "free_energy_at_25_C_kJ_per_mol": {"ωB97M-V": -14.9, "PBE0-D3(BJ)": -6.8, "r²SCAN-D4": -10.0, "LC-ωPBE-D3(BJ)": -6.6, "ωB97M-V in C-PCM": -4.9}, "energy_without_thermal_terms_by_ωB97M-V_kJ_per_mol": -81.7, "centre": "Si2", "centre's_charge": 0.52, "centre's_neighbours": [{"atoms": "Si2–Cl5", "group": "Cl, which leaves", "length_ang": 3.007, "bond_order": 0.13, "charge": -0.65, "hydrogen_bonds_accepted": 2}, {"atoms": "Si2–Si1", "group": "SiH₃", "length_ang": 2.35, "bond_order": 0.97, "charge": 0.39}, {"atoms": "Si2–Si3", "group": "SiH₃", "length_ang": 2.351, "bond_order": 0.97, "charge": 0.39}, {"atoms": "Si2–Si4", "group": "SiH₃", "length_ang": 2.35, "bond_order": 0.97, "charge": 0.39}, {"atoms": "Si2–F6", "group": "F", "length_ang": 1.68, "bond_order": 0.53, "charge": -0.62, "hydrogen_bonds_accepted": 0}]}], "barrier": {"at_25_C_kJ_per_mol": {"ωB97M-V": 30.8, "PBE0-D3(BJ)": 38.5, "r²SCAN-D4": 35.3, "LC-ωPBE-D3(BJ)": 36.5, "ωB97M-V in C-PCM": 37.6}, "range_over_the_methods_kJ_per_mol": 7.7, "that_range_as_percent_of_ωB97M-V's_barrier": 25, "by_ωB97M-V_it_runs": "from the separate reactants to held point 1", "its_parts_by_ωB97M-V_kJ_per_mol": {"energy_in_a_vacuum": -23.9, "the_continuum": 1.1, "zero_point_energy": 3.2, "thermal_enthalpy": 1.8, "minus_T_times_entropy": 48.6}, "the_same_rise_by_the_structures'_B3LYP-D4_kJ_per_mol": 38.2}, "rates": [{"celsius": 25, "barrier_by_ωB97M-V_kJ_per_mol": 30.8, "log10_of_the_rate_per_second_with_1_mol_per_L_of_etchant": {"ωB97M-V": 7.4, "PBE0-D3(BJ)": 6.0, "r²SCAN-D4": 6.6, "LC-ωPBE-D3(BJ)": 6.4, "ωB97M-V in C-PCM": 6.2}, "log10_of_the_dilute_rate_constant_from_the_separate_reactants_by_ωB97M-V_L_per_mol_s": 7.4}, {"celsius": 80, "barrier_by_ωB97M-V_kJ_per_mol": 40.4, "log10_of_the_rate_per_second_with_1_mol_per_L_of_etchant": {"ωB97M-V": 6.9, "PBE0-D3(BJ)": 5.7, "r²SCAN-D4": 6.2, "LC-ωPBE-D3(BJ)": 6.0, "ωB97M-V in C-PCM": 5.9}}], "other_minima": [{"point": "intermediate 2", "what": "an adduct", "molecules": "Si₄H₁₁OCl + HF + 5 H₂O", "free_energy_at_25_C_kJ_per_mol": {"ωB97M-V": 31.3, "PBE0-D3(BJ)": 37.0, "r²SCAN-D4": 36.8, "LC-ωPBE-D3(BJ)": 35.4, "ωB97M-V in C-PCM": 40.1}, "energy_without_thermal_terms_by_ωB97M-V_kJ_per_mol": -32.3, "centre": "Si2", "centre's_charge": 0.33, "centre's_neighbours": [{"atoms": "Si2–Cl5", "group": "Cl, which leaves", "length_ang": 2.531, "bond_order": 0.36, "charge": -0.64, "hydrogen_bonds_accepted": 0}, {"atoms": "Si2–Si1", "group": "SiH₃", "length_ang": 2.338, "bond_order": 0.98, "charge": 0.42, "angle_from_the_leaving_atom": 84}, {"atoms": "Si2–Si3", "group": "SiH₃", "length_ang": 2.338, "bond_order": 0.98, "charge": 0.42, "angle_from_the_leaving_atom": 85}, {"atoms": "Si2–Si4", "group": "SiH₃", "length_ang": 2.339, "bond_order": 0.97, "charge": 0.42, "angle_from_the_leaving_atom": 84}, {"atoms": "Si2–O10", "group": "OH₂", "length_ang": 1.923, "bond_order": 0.4, "charge": -0.71, "hydrogen_bonds_accepted": 1, "angle_from_the_leaving_atom": 178}]}], "ways_into_side_wells": [{"from": "the reactants' complex", "to": "intermediate 2", "point": "held point 3", "what": "No lower saddle was found for this part, in which Si2–O12 forms and H22 moves from F6 to O10. In its place this is the structure relaxed with Si2–O12 held apart, from which DFT falls to the bonded side when it's let go.", "force_left_on_that_bond_eV_per_ang": 0.1, "free_energy_at_25_C_kJ_per_mol": {"ωB97M-V": 34.0, "PBE0-D3(BJ)": 41.0, "r²SCAN-D4": 38.9, "LC-ωPBE-D3(BJ)": 37.1, "ωB97M-V in C-PCM": 46.5}, "energy_without_thermal_terms_by_ωB97M-V_kJ_per_mol": -23.0, "centre": "Si2", "centre's_charge": 0.23, "centre's_neighbours": [{"atoms": "Si2–Cl5", "group": "Cl, which leaves", "length_ang": 2.143, "bond_order": 0.8, "charge": -0.39, "hydrogen_bonds_accepted": 0}, {"atoms": "Si2–Si1", "group": "SiH₃", "length_ang": 2.354, "bond_order": 0.96, "charge": 0.43, "angle_from_the_leaving_atom": 106}, {"atoms": "Si2–Si3", "group": "SiH₃", "length_ang": 2.347, "bond_order": 0.97, "charge": 0.41, "angle_from_the_leaving_atom": 103}, {"atoms": "Si2–Si4", "group": "SiH₃", "length_ang": 2.348, "bond_order": 0.97, "charge": 0.41, "angle_from_the_leaving_atom": 104}, {"atoms": "Si2–O12", "group": "OH₂", "length_ang": 3.367, "bond_order": 0, "charge": -0.83, "hydrogen_bonds_accepted": 0, "angle_from_the_leaving_atom": 172}]}], "net_reaction": {"about": "That bond's reaction with the neutral reagent, between separate molecules in the continuum with no explicit water, each at 1 mol/L but for water, which is pure. Against eight measured equilibria, ωB97M-V's net reactions are 28 kJ/mol (109%) too favourable for the four in which HF replaces a borate's OH, and 6 (47%) off on average for the rest. Against the NBS tables (Wagman et al., J. Phys. Chem. Ref. Data 11, Suppl. 2, 1982), ωB97M-V in SMD hydrates a lone HF 14 kJ/mol (43%) too weakly, and a water 4 kJ/mol (16%) too strongly, which by itself makes the side with HF too high.", "smiles": "F + [SiH3][Si]([SiH3])([SiH3])Cl >> Cl + F[Si]([SiH3])([SiH3])[SiH3]", "free_energy_at_25_C_kJ_per_mol": {"ωB97M-V": -9.4, "PBE0-D3(BJ)": -1.6, "r²SCAN-D4": -11.5, "LC-ωPBE-D3(BJ)": -6.6, "CCSD(T)": -6.7, "ωB97M-V in C-PCM": -12.8}, "energy_without_thermal_terms_by_ωB97M-V_kJ_per_mol": -3.2}, "other_saddles_or_held_points": {"about": "These are the structures' own B3LYP-D4 energies, with no thermal terms, above the reactants' complex. None is on the paths above.", "list": [{"between": ["the reactants' complex", "the products' complex"], "is_a_saddle": true, "energy_kJ_per_mol": 27.4, "changing_bonds_ang": ["Si–Cl 2.27", "Si–F 2.27", "F–H 1.16", "O–H 1.51", "O–H 1.19", "O–H 1.03"]}]}, "starts_in_the_search": 9712, "doubts": ["Some of these results are doubtful; see the notes after them."], "series": ["Si–Cl, with H or SiH₃ on the centre, in which what changes is the number of SiH₃ groups on the centre", "Si(SiH₃)₃–Cl with each etchant"], "structures_ang": {"the separate cluster": ["Si 0.657 1.879 1.065", "Si -0.379 0.236 -0.254", "Si 1.070 -0.647 -1.876", "Si -1.388 -1.443 1.040", "Cl -1.948 1.209 -1.313", "H -0.328 2.460 2.014", "H 1.196 2.957 0.197", "H 1.770 1.257 1.828", "H 1.616 0.451 -2.715", "H 2.188 -1.349 -1.195", "H 0.336 -1.608 -2.739", "H -2.103 -2.399 0.157", "H -0.334 -2.166 1.799", "H -2.352 -0.836 1.992"], "the reactants' complex": ["Si -0.369 1.732 -2.647", "Si -0.874 -0.557 -2.759", "Si 0.942 -2.007 -2.439", "Si -2.869 -1.175 -1.690", "Cl -1.451 -0.875 -4.832", "F 0.954 3.238 1.128", "O -0.256 -2.185 1.572", "O 2.305 0.900 0.724", "O -0.702 0.722 3.734", "O -0.092 -0.130 -0.218", "O 1.564 -0.603 2.905", "O -1.011 1.904 1.329", "H -0.485 2.348 -3.996", "H 1.015 1.940 -2.151", "H -1.314 2.425 -1.734", "H 1.214 -2.778 -3.682", "H 0.654 -2.972 -1.347", "H 2.165 -1.240 -2.088", "H -3.973 -0.333 -2.223", "H -2.816 -1.018 -0.216", "H -3.172 -2.595 -2.012", "H 0.153 0.262 3.554", "H 0.451 -1.777 2.123", "H 0.142 -2.984 1.195", "H 3.177 0.945 0.305", "H 2.005 1.828 0.841", "H -0.970 1.507 2.242", "H -0.509 1.352 4.445", "H -0.219 -0.914 0.373", "H 0.833 0.156 -0.041", "H 1.965 -0.071 2.175", "H 2.294 -0.866 3.485", "H 0.060 2.674 1.225", "H -0.810 1.144 0.720"], "held point 1": ["Si -1.906 -3.632 1.101", "Si -0.626 -3.270 -0.831", "Si -1.854 -2.175 -2.515", "Si 1.445 -2.270 -0.341", "Cl -0.176 -5.219 -1.583", "F -0.917 -0.023 -0.512", "O 0.460 4.425 1.163", "O -0.326 3.855 -1.373", "O -0.756 0.343 2.081", "O 1.347 2.023 2.154", "O 2.753 1.563 -0.129", "O 0.588 1.405 -1.621", "H -3.131 -4.404 0.762", "H -2.300 -2.327 1.693", "H -1.115 -4.400 2.099", "H -2.363 -3.214 -3.452", "H -1.001 -1.237 -3.285", "H -3.021 -1.457 -1.948", "H 2.445 -3.350 -0.123", "H 1.904 -1.424 -1.471", "H 1.363 -1.451 0.892", "H -0.146 0.702 -1.083", "H 0.756 3.581 1.585", "H 0.214 2.341 -1.563", "H -0.098 4.095 -0.435", "H -1.294 3.891 -1.419", "H -0.836 0.157 1.109", "H -0.572 -0.518 2.487", "H 0.591 1.374 2.196", "H -0.245 4.762 1.736", "H 2.338 1.678 0.763", "H 1.764 2.009 3.028", "H 3.269 0.745 -0.073", "H 1.446 1.422 -1.091"], "intermediate 1": ["Si -0.223 1.711 3.377", "Si 1.166 1.536 1.504", "Si 0.596 2.797 -0.382", "Si 3.420 1.002 1.825", "Cl 1.986 3.873 2.355", "F 0.617 -0.050 0.931", "O 1.693 -1.342 -1.235", "O -0.159 -2.822 -2.241", "O -1.782 -3.353 -0.332", "O -1.507 -1.252 -3.724", "O -2.629 0.391 -1.909", "O -1.980 -0.780 0.514", "H -1.108 2.900 3.275", "H 0.571 1.815 4.630", "H -1.105 0.512 3.506", "H -0.383 3.861 -0.038", "H -0.032 1.943 -1.434", "H 1.796 3.432 -0.988", "H 3.818 1.186 3.245", "H 3.691 -0.422 1.467", "H 4.296 1.847 0.972", "H -1.066 -0.504 0.734", "H 1.339 -0.894 -0.438", "H 2.466 -1.840 -0.926", "H -0.785 -3.083 -1.467", "H -0.705 -2.207 -2.871", "H -1.907 -2.460 0.080", "H -1.404 -3.913 0.363", "H -2.220 -1.707 -4.199", "H 0.595 -2.255 -1.841", "H -2.159 1.239 -1.934", "H -1.959 -0.632 -3.087", "H -2.418 0.015 -1.020", "H -2.517 -0.543 1.286"], "held point 2": ["Si -0.223 1.711 3.377", "Si 1.166 1.536 1.504", "Si 0.596 2.797 -0.382", "Si 3.420 1.002 1.825", "Cl 1.986 3.873 2.355", "F 0.617 -0.050 0.931", "O 1.693 -1.342 -1.235", "O -0.159 -2.822 -2.241", "O -1.782 -3.353 -0.332", "O -1.507 -1.252 -3.724", "O -2.629 0.391 -1.909", "O -1.980 -0.780 0.514", "H -1.108 2.900 3.275", "H 0.571 1.815 4.630", "H -1.105 0.512 3.506", "H -0.383 3.861 -0.038", "H -0.032 1.943 -1.434", "H 1.796 3.432 -0.988", "H 3.818 1.186 3.245", "H 3.691 -0.422 1.467", "H 4.296 1.847 0.972", "H -1.066 -0.504 0.734", "H 1.339 -0.894 -0.438", "H 2.466 -1.840 -0.926", "H -0.785 -3.083 -1.467", "H -0.705 -2.207 -2.871", "H -1.907 -2.460 0.080", "H -1.404 -3.913 0.363", "H -2.220 -1.707 -4.199", "H 0.595 -2.255 -1.841", "H -2.159 1.239 -1.934", "H -1.959 -0.632 -3.087", "H -2.418 0.015 -1.020", "H -2.517 -0.543 1.286"], "the products' complex": ["Si 0.274 0.088 2.779", "Si 1.556 2.004 2.329", "Si 0.476 3.622 1.008", "Si 3.778 1.555 1.710", "Cl 1.331 0.697 -0.370", "F 1.697 2.747 3.829", "O 1.359 -2.419 -0.242", "O -1.011 -3.139 -0.930", "O -2.666 -1.485 0.108", "O -1.180 -2.738 -3.443", "O -1.876 -0.143 -3.687", "O -1.690 0.744 -1.085", "H -1.006 0.079 2.027", "H -0.064 0.062 4.233", "H 1.020 -1.160 2.477", "H -0.837 3.144 0.505", "H 1.311 4.044 -0.146", "H 0.219 4.834 1.839", "H 4.689 2.022 2.797", "H 4.017 0.100 1.527", "H 4.166 2.271 0.469", "H -0.731 0.778 -0.848", "H 1.539 -2.660 0.681", "H -0.067 -2.858 -0.642", "H -1.086 -2.996 -1.951", "H -1.677 -2.494 -0.480", "H -2.365 -0.614 -0.261", "H -2.543 -1.411 1.067", "H -1.477 -1.795 -3.574", "H 1.390 -1.430 -0.256", "H -2.785 -0.009 -3.996", "H -1.863 -3.289 -3.855", "H -1.854 0.236 -2.775", "H -2.043 1.613 -0.841"], "intermediate 2": ["Si -0.303 2.469 -1.943", "Si -0.802 0.189 -1.804", "Si -3.040 -0.460 -1.608", "Si 0.765 -1.383 -2.539", "Cl -1.333 0.418 -4.268", "F 0.227 -1.530 3.692", "O 3.670 -1.075 0.520", "O 1.880 0.886 0.970", "O -0.705 -2.212 1.245", "O -0.427 0.063 0.078", "O 0.523 0.809 3.347", "O -1.791 1.537 2.125", "H -1.504 3.227 -2.380", "H 0.793 2.703 -2.918", "H 0.130 3.021 -0.627", "H -3.302 -1.667 -2.434", "H -3.929 0.637 -2.070", "H -3.403 -0.780 -0.199", "H 0.096 -2.479 -3.286", "H 1.500 -2.002 -1.397", "H 1.770 -0.744 -3.428", "H -0.120 -2.874 0.844", "H 0.364 -0.490 3.554", "H 3.236 -1.728 -0.054", "H 2.576 0.192 0.811", "H 2.222 1.715 0.601", "H -0.347 1.152 3.009", "H -0.356 -2.071 2.156", "H -0.543 -0.852 0.523", "H 0.479 0.403 0.379", "H 3.894 -1.568 1.326", "H 1.127 0.894 2.568", "H -1.865 2.481 1.916", "H -1.487 1.117 1.295"], "held point 3": ["Si -2.947 -2.712 -0.551", "Si -0.907 -2.545 0.611", "Si 0.808 -1.513 -0.615", "Si -1.137 -1.755 2.811", "Cl -0.191 -4.548 0.869", "F -0.341 2.008 1.178", "O 3.613 1.048 0.488", "O -1.690 1.008 -2.600", "O 0.158 2.710 -1.421", "O 1.615 1.131 2.190", "O 2.681 1.743 -1.966", "O -2.413 0.415 0.057", "H -4.080 -2.248 0.287", "H -2.907 -1.932 -1.813", "H -3.173 -4.143 -0.893", "H 2.104 -1.789 0.055", "H 0.842 -2.102 -1.980", "H 0.604 -0.053 -0.718", "H -1.874 -0.469 2.859", "H -1.868 -2.771 3.613", "H 0.212 -1.558 3.408", "H 0.531 1.586 1.628", "H 3.310 1.327 -0.417", "H 4.302 1.684 0.735", "H -0.997 1.633 -2.284", "H -1.202 0.284 -3.019", "H 0.025 3.663 -1.545", "H -0.016 2.541 -0.468", "H 2.382 1.086 1.535", "H 1.490 0.231 2.532", "H 3.199 2.448 -2.383", "H 1.789 2.138 -1.807", "H -1.706 0.901 0.519", "H -2.212 0.554 -0.894"]}, "notes_on_the_results": {"doubts": ["The highest point of the climb is held point 1, and no saddle, so the barrier is only a rough one."]}, "run_times": ["search by a learned potential (OrbMol-v2) plus a model of solvation (34 atoms): 920 s on 32 vCPUs (AMD EPYC).", "convergence of saddles, with the descents to their ends, by B3LYP-D4 in C-PCM water, in PySCF, 4 runs (34 atoms): 343 to 1,888 s each on 16 vCPUs (AMD EPYC, Intel Xeon).", "relaxation of the lowest candidates by B3LYP-D4 in C-PCM water, in PySCF, 6 runs (34 atoms): 62 to 922 s each on 16 vCPUs (AMD EPYC, Intel Xeon).", "vibrations by B3LYP-D4 in C-PCM water, in PySCF, 8 runs (34 atoms): 1,049 to 1,580 s each on 32 vCPUs (AMD EPYC, Intel Xeon).", "def2-TZVPD single points in PySCF, in four functionals in SMD water, and in ωB97M-V also in C-PCM and a vacuum, 9 runs (34 atoms): 714 to 1,687 s each on 8 vCPUs (AMD EPYC, Intel Xeon).", "search by a learned potential (OrbMol-v2) plus a model of solvation, 5 runs (14 to 34 atoms): 19 to 680 s each on 16 vCPUs (AMD EPYC, Intel Xeon).", "relaxed scan of a bond by B3LYP-D4 in C-PCM water, in PySCF (34 atoms): 171 s on 16 vCPUs (AMD EPYC).", "relaxation of the lowest candidates by B3LYP-D4 in C-PCM water, in PySCF, 9 runs (2 to 20 atoms): 12 to 297 s each on 4 vCPUs (AMD EPYC, Intel Xeon).", "vibrations by B3LYP-D4 in C-PCM water, in PySCF, 3 runs (14 to 20 atoms): 146 to 299 s each on 16 vCPUs (AMD EPYC, Intel Xeon).", "search by a learned potential (OrbMol-v2) plus a model of solvation, 2 runs (2 atoms): 9 to 11 s each on 4 vCPUs (AMD EPYC).", "vibrations by B3LYP-D4 in C-PCM water, in PySCF, 2 runs (2 atoms): 7 s each on 4 vCPUs (AMD EPYC).", "def2-TZVPD single points in PySCF, in four functionals in SMD water, and in ωB97M-V also in C-PCM and a vacuum, 5 runs (2 to 20 atoms): 9 to 288 s each on 4 vCPUs (AMD EPYC)."]}